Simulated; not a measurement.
{"formula": "Cm3Re2O10", "space_group": "C2/m", "property": "band gap", "method": {"name": "HSE06, without phonons or spin–orbit coupling", "program": "dft", "known_error": "We have no test on such magnets, and in our tests on four magnetic dioxides of actinides HSE06 missed the measured gap by 0.3 eV on average."}, "notes": ["Whether the gap is direct is judged in the zone of the magnetic cell, which is twice as large as the crystal's primitive cell and folds its bands.", "Spin–orbit coupling, which is left out, may change this gap.", "The remaining notes are on the crystal's structure and ground state.", "Nearly all the compounds of Cm from which the hull is built are copies of like elements' compounds, so a missing competing phase is likelier than usual.", "r²SCAN can choose the wrong magnetic order, or give one to a crystal that really has none."], "caution": "Some of these results are doubtful; see the notes after them.", "structure": {"cell": {"a": 7.744, "b": 7.657, "c": 7.084, "beta": 114.83}, "sites": [["Cm", "2a", 0, 0, 0], ["Cm", "4h", 0, 0.2563, 0.5], ["Re", "4i", 0.3664, 0, 0.8245], ["O", "4i", 0.0923, 0, 0.7176], ["O", "4i", 0.3327, 0, 0.5295], ["O", "4i", 0.348, 0, 0.0925], ["O", "8j", 0.1348, 0.2587, 0.2157]], "relaxed_in": "r²SCAN", "starting_structure": "a guess, made by putting other elements into another crystal's structure, with its cell estimated from like compounds, by learned potentials and a fit to DFT's volumes"}, "values": {"band_gap_eV": 1.18, "gap_type": "indirect", "least_direct_gap_eV": 1.36, "band_gap_with_spin_orbit_eV": null}, "ground_state": {"method": "r²SCAN", "program": "dft", "energy_above_hull_meV_per_atom": 10, "band_gap_eV": 0.41, "band_gap_with_spin_orbit_eV": 0.36, "magnetic_order": "antiferromagnetic"}, "notes_on_the_results": {"notes": ["HSE06 can hold up moments and open a false gap in a compound of a 4d or 5d metal that is really a metal, as many ruthenates and molybdates are.", "HSE06 with spin–orbit coupling isn't set up here for magnets. The change that the coupling makes in r²SCAN would leave a gap of 1.14 eV, but what it does to this partly filled shell there needn't hold in HSE06.", "The remaining notes are on the crystal's structure and ground state.", "The ground state's band edges weren't searched for again with spin–orbit coupling, so its gap with that may be too wide."]}, "run_times": {"this_property": ["HSE06 single point with band energies (30 atoms, 3×3×3 k-mesh, bands at 10 k-points, spin-polarised): 11 min on 16 vCPUs (AMD EPYC)."]}}